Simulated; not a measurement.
{"formula": "Cd2ZnTe2Se", "space_group": "Cmc2_1", "property": "point defect", "of": {"defect": "In on Cd's site"}, "method": {"name": "HSE06 supercell at one k-point, with the atoms held where r²SCAN+rVV10 left them after a search in PBEsol, and corrected for its size", "program": "VASP 6.6.1, with our DFT code for the band gap and the permittivities, and pydefect 0.10.1 for the correction", "known_error": "Twenty donors' levels were 0.13 eV from measured ones on average, but the eight deeper than 0.1 eV were 0.3 off and the worst 1.2."}, "notes": ["Charges from +1 to −1 were calculated, in a supercell of 48 atoms whose images lie 10.4 Å apart. There, at one mean-value k-point, away from Γ, VASP relaxed twelve defect structures with PBEsol, and then, with r²SCAN+rVV10, the best at each charge that the defect held. A relaxation stops, often at its first step in the second functional, once it is predicted to gain under 4 meV more in the first or 8 meV in the second, and that gain is counted. One that runs out of steps may have up to 50 meV left. The size correction (after Kumagai and Oba) uses a static permittivity of 10.0 to 10.5 by axis.", "Only the nearest neighbours are listed, so longer bonds may be left out.", "A shallow level's depth isn't the hybrid's own, since the model takes its mass and permittivity from the study in r²SCAN.", "The remaining notes are on the crystal's structure and ground state.", "The gap in r²SCAN+rVV10 is typically 20 to 30% too narrow, by our tests.", "With spin–orbit coupling a gap in r²SCAN+rVV10 is usually too narrow, so it needn't be nearer the real one than the gap without."], "values": {"host_band_gap_eV": 1.75, "stable_charges": [1, 0], "further_charges_may_be_stable": true, "transition_levels": [{"charges": "+1/0", "above_valence_band_eV": 1.73, "below_conduction_band_eV": 0.01, "kind": "shallow donor"}]}, "structure": {"cell": {"a": 13.283, "b": 7.594, "c": 7.158}, "sites": [["Cd", "8b", 0.1564, 0.1779, 0], ["Zn", "4a", 0, 0.3558, 0.4768], ["Te", "8b", 0.1562, 0.1794, 0.6063], ["Se", "4a", 0, 0.3562, 0.1321]], "relaxed_in": "r²SCAN+rVV10", "starting_structure": "a calculated one from the Alexandria database"}, "ground_state": {"method": "r²SCAN+rVV10", "program": "our DFT code", "energy_above_hull_meV_per_atom": 30, "magnetic_order": "none"}, "notes_on_the_results": {"notes": ["VASP then ran HSE06 on four of the defect's structures and on the perfect cell, with the atoms held. Those are the states that were stable in r²SCAN or might become so, and the hybrid hasn't tested any other charge. The valence-band top is the perfect cell's highest level, moved by r²SCAN's step from its k-point to the true top, and the gap of 1.7 eV is HSE06's by our DFT code. These values leave out spin–orbit coupling, which narrows the ground state's gap by 0.20 eV.", "As the Fermi level rises through the gap, the defect's charge goes from +1 to 0. (+1/0) is shallow: no deeper state of its electron was found, and a hydrogen-like model with a calculated band mass of 0.12 free-electron masses binds it by roughly 0.015 eV. No negative state was found to be stable in the gap (but no starting structure put a second electron into the first one's distortion).", "Counting from the valence-band top, the study from r²SCAN+rVV10's energies, in the same gap, has (+1/0) at 1.63 eV. That study's energy at a charge of 0 isn't plain r²SCAN's, whose self-interaction tends to spread a carrier. The trapped electron's energy is taken from its orbital, as calculated in the same structure without that carrier. Not all of that study's levels are settled.", "At a charge of +1, it has 1 Se at 2.63 Å and 3 Te at 2.78 Å, where Cd had 1 Se at 2.65 Å and 3 Te at 2.82 Å."]}, "run_times": {"this_property": ["Our DFT code, r²SCAN single point, 2 runs (12 atoms): 11 s (36 k-points) and 20 s (120 k-points) on 4 vCPUs (AMD EPYC 9R45).", "Our DFT code, r²SCAN single point with band energies, 3 runs (12 atoms): from 31 s (64 k-points, bands at 4 k-points) to 43 s (36 k-points, bands at 51 k-points) on 4 vCPUs (Intel Xeon), summing to 1.9 min.", "Our DFT code, HSE06 single point (12 atoms, 48 k-points): 3.2 min on 16 vCPUs (AMD EPYC).", "Our DFT code, r²SCAN DFPT Γ-point phonons, permittivity and Born charges with their ground state (12 atoms, 72 k-points, 6×6×6 k-mesh for the density and further k-points of its own for the field's response): 3.8 min on 16 vCPUs (Intel Xeon).", "pydefect, finite-size charge corrections, 19 runs: 2 to 5 s each on 4 vCPUs, summing to 46 s.", "Its runs, timed or not, include those on the perfect crystal, and the semilocal search for the defect's structures."]}}